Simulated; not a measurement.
{"formula": "SrZnHf2N4", "space_group": "Cmcm", "property": "refractive index and optical absorption", "method": {"name": "r²SCAN by independent particles, moved to HSE06's gap, without excitons, local fields, phonons or spin–orbit coupling", "program": "dft", "known_error": "In our tests on 54 crystals with direct gaps over 1.2 eV, it missed the refractive index measured below the gap by 3% on average, while Abbe numbers were about a quarter too high, and absorption near the edge was often only half the measured."}, "notes": ["The onsets share the error of HSE06's gap. In our tests on 150 semiconductors to which it gave 1 to 4 eV, HSE06 missed the measured gap by 0.3 eV on average, and was up to about 1 eV too narrow in ionic ones.", "Coordinates of k are in the reciprocal axes of the conventional cell."], "caution": "Some of these results are doubtful; see the notes after them.", "values": {"refractive_index_at_long_wavelengths": 2.68, "electronic_permittivity": 7.16, "refractive_index_at_589_nm": 2.97, "refractive_index_at_589_nm_by_polarisation": {"along a": 3.13, "along b": 3.0, "along c": 2.76}, "birefringence_at_long_wavelengths": 0.139, "birefringence_at_589_nm": 0.373, "abbe_number": null, "onset_of_direct_absorption_at_1_per_μm_eV": 2.1, "onset_above_band_gap_eV": 0.52, "onset_of_direct_absorption_at_10_per_μm_eV": 3.1, "direct_absorption_at_589_nm_per_μm": 1.1, "efficiency_of_an_ideal_solar_cell_0.5_μm_thick_by_direct_absorption_percent": 15.8}, "structure": {"cell": {"a": 3.307, "b": 11.067, "c": 11.354}, "sites": [["Sr", "4c", 0, 0.1017, 0.25], ["Zn", "4c", 0, 0.834, 0.25], ["Hf", "8f", 0, 0.3661, 0.0506], ["N", "4a", 0, 0, 0], ["N", "4c", 0, 0.4301, 0.25], ["N", "8f", 0, 0.2585, 0.6022]], "relaxed_in": "r²SCAN", "starting_structure": "a calculated one from the Alexandria database"}, "ground_state": {"method": "r²SCAN", "program": "dft", "energy_above_hull_meV_per_atom": 0, "magnetic_order": "none"}, "notes_on_the_results": {"notes": ["Every transition is moved up by 0.63 eV, which makes the least direct gap 1.81 eV, as in HSE06. The band gap in HSE06 is 1.58 eV, and without phonons nothing is absorbed between the two.", "The transition across r²SCAN's least direct gap, at a point near k = (0, 1, 0.17), is weak: its Kane energy 2|p|²/m is 0.02 eV, as a mean over polarisations (0.00 along a, 0.06 along b and 0.00 along c). The first transition at that point whose mean Kane energy is 1 eV or more lies 1.29 eV higher.", "Some polarisation reaches 1 per μm at 2.04 eV, and at 2.51 eV all of them do, a spread of 0.47 eV. By axis, it is first reached at 2.13 eV along a, 2.04 eV along b and 2.51 eV along c.", "Up to 9 eV, the mean ε₂, smoothed, has peaks of 3.0 at 3.3 eV and 11 at 5.0 eV.", "Light of 589 nm lies above the direct gap, so the index there is the real part of a complex one, which we haven't tested and which can change fast with the wavelength. The mean index rises by 0.1210 from 656 to 486 nm, for an Abbe number of 16.3, which doesn't count, since the crystal absorbs at or near those wavelengths.", "Sunlight (AM1.5G) offers 26.3 mA/cm² above the band gap of 1.58 eV, of which a film 500 nm thick on a mirror, with no reflection at its front, absorbs 13.6 by direct transitions. With only the radiative loss of a perfect absorber with that gap, a film's efficiency would be 15.8%.", "The remaining notes are on the crystal's structure and ground state.", "At its size, the gap in r²SCAN is typically 20 to 40% too narrow, by our tests, and can be under half the real one."]}, "run_times": {"this_property": ["HSE06 single point with band energies (16 atoms, 96 k-points, bands at 2 k-points): 49 s on 16 vCPUs (AMD EPYC).", "r²SCAN single point with independent-particle optics, 2 runs (16 atoms, 225 k-points): 42 s (1 k-point for the optics, 51 empty bands) and 15 min (77 empty bands) on 4 vCPUs (AMD EPYC).", "Together these used 74 vCPU-minutes."]}}